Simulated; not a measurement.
{"material": "amorphous Ga₀.₈Al₀.₂O₁.₅ on GaAs", "family": "amorphous insulators on silicon, germanium and other cubic channels", "design": {"channel": "GaAs", "host": "Ga", "guest": "Al", "share": 0.2, "nitrogen": 0}, "what": "one periodic stack of amorphous Ga₀.₈Al₀.₂O₁.₅ and GaAs(001), with two interfaces", "formula": "Al12Ga96As40O102", "method": "A stack is periodic, with two abrupt interfaces on GaAs(001), and has no native oxide, interlayer, hydrogen or fixed charge. Both of the channel's faces end in Ga. The insulator has just enough extra anions to take the electrons of the faces' cut bonds. The insulator was melted and quenched between the faces by the learned potential PET-MAD, with every mass set to 25 u, under restraints that keep the channel whole, its back bonds free of anions, the anions apart and the film unpolarised. Then r²SCAN relaxed it for up to about eight steps at one k-point, with the channel's inner planes held, and lined up the two sides by the potentials at their atoms. The insulator's edges are medians over 6 cells of the glass alone, which PET-MAD quenched and r²SCAN relaxed. They are from PBE0 with 1/ε∞ of exact exchange, in one snapshot of PET-MAD's zero-point and 300 K vibrations. The channel's edges are HSE06's at r²SCAN's lattice, with the valence edge raised as spin–orbit coupling raises r²SCAN's. The code is our DFT code, but for the channel's lattice and spin–orbit shift and the glass's ε∞, which are VASP's.", "check_against_measurements": {"summary": "This method failed its check, against internal photoemission from one group on 12 channels and photoemission from seven groups on silicon. Between channels, a change in the insulator's conduction edge over the channel's valence edge was 0.68 eV off (root mean square), where 0.5 was allowed and predicting no change gives 0.70. A change of insulator was 0.69 eV off for electrons, against 0.64, and 0.87 for holes, against 0.92. Without silica, both were about twice as far off as predicting no change. Against internal photoemission, the conduction edges of insulators other than silica lay 0.5 eV too low on silicon, on average, and 0.5 eV too high on germanium. Barriers for holes were 0.7 eV too high on average, and Al₂O₃'s and HfO₂'s on silicon 0.9 to 2.3 eV too high. Nine of the alloy channels weren't compared, SiGe among them. The channel's gap, which the barrier for electrons subtracts, is unchecked, as are the density, the permittivity and the bonds.", "properties": {}}, "caveats": ["The potential feels no long-range field, and it sets where the ions near the interface end up, and so the interface's dipole. Melting eight pairs again in r²SCAN moved their mean barriers by up to 0.7 eV, and the standard errors leave that out.", "A stack has a gap if r²SCAN gives it over 0.3 eV at its one k-point. The others are averaged in, and the mean is unsound if they are the majority.", "By our own rule, a cell is partly crystallised if its cations' strongest Bragg peak is over half a perfect crystal's. Glassy ones have 0.15 to 0.4 of it, and some lie between.", "The hybrid's gaps of these glasses can miss those of real films by about 2 eV either way. Silica's is 9.9 eV against a measured 8.9 (Afanas'ev and Stesmans, 2000)."], "this_stack": {"electron_barrier_ev": 0.339, "hole_barrier_ev": 3.441, "r2scan_gap_at_one_k_point_ev": 1.466}, "mean_of_all_stacks": {"electron_barrier_ev": 0.15, "hole_barrier_ev": 3.63, "percent_with_a_gap": 100.0}, "partly_crystallised": false, "strongest_bragg_peak_of_the_cations": 0.155, "mean_atom_of_the_channel_faces": {"bonds_to_insulator_anions": 2.0, "bonds_to_insulator_cations": 0.188, "bonds_along_the_face": 0.0, "share_with_under_four_bonds": 0.0}, "largest_force_left_ev_angstrom": 0.48, "quench_ps": 14.7, "structure_from_learned_potential": {"lattice_angstrom": [[11.336, 0.0, 0.0], [0.0, 11.336, 0.0], [0.0, 0.0, 32.07]], "sites_fractional": [["Ga", 0.97, 0.9798, 0.4491], ["Ga", 0.2745, 0.2782, 0.4433], ["Ga", 0.0011, 0.4849, 0.4255], ["Ga", 0.263, 0.7673, 0.4549], ["Ga", 0.4934, 0.9734, 0.4406], ["Ga", 0.776, 0.2708, 0.4429], ["Ga", 0.4794, 0.4968, 0.4452], ["Ga", 0.7684, 0.7783, 0.4513], ["As", 0.1415, 0.367, 0.3908], ["As", 0.3818, 0.1265, 0.4012], ["As", 0.124, 0.8763, 0.4041], ["As", 0.3666, 0.631, 0.4005], ["As", 0.6249, 0.3807, 0.4024], ["As", 0.8784, 0.1251, 0.3999], ["As", 0.6312, 0.8647, 0.3985], ["As", 0.8758, 0.6402, 0.3988], ["Ga", 0.0009, 0.2447, 0.3527], ["Ga", 0.2476, 0.0025, 0.357], ["Ga", 0.0058, 0.7563, 0.3548], ["Ga", 0.2565, 0.5068, 0.352], ["Ga", 0.5042, 0.2518, 0.3558], ["Ga", 0.7513, 0.0008, 0.355], ["Ga", 0.4981, 0.7448, 0.3546], ["Ga", 0.7492, 0.5061, 0.356], ["As", 0.125, 0.125, 0.3093], ["As", 0.375, 0.375, 0.3093], ["As", 0.125, 0.625, 0.3093], ["As", 0.375, 0.875, 0.3093], ["As", 0.625, 0.125, 0.3093], ["As", 0.875, 0.375, 0.3093], ["As", 0.625, 0.625, 0.3093], ["As", 0.875, 0.875, 0.3093], ["Ga", 0.0, 0.0, 0.2651], ["Ga", 0.25, 0.25, 0.2651], ["Ga", 0.0, 0.5, 0.2651], ["Ga", 0.25, 0.75, 0.2651], ["Ga", 0.5, 0.0, 0.2651], ["Ga", 0.75, 0.25, 0.2651], ["Ga", 0.5, 0.5, 0.2651], ["Ga", 0.75, 0.75, 0.2651], ["As", 0.125, 0.375, 0.2209], ["As", 0.375, 0.125, 0.2209], ["As", 0.125, 0.875, 0.2209], ["As", 0.375, 0.625, 0.2209], ["As", 0.625, 0.375, 0.2209], ["As", 0.875, 0.125, 0.2209], ["As", 0.625, 0.875, 0.2209], ["As", 0.875, 0.625, 0.2209], ["Ga", 0.0, 0.25, 0.1767], ["Ga", 0.25, 0.0, 0.1767], ["Ga", 0.0, 0.75, 0.1767], ["Ga", 0.25, 0.5, 0.1767], ["Ga", 0.5, 0.25, 0.1767], ["Ga", 0.75, 0.0, 0.1767], ["Ga", 0.5, 0.75, 0.1767], ["Ga", 0.75, 0.5, 0.1767], ["As", 0.125, 0.125, 0.1326], ["As", 0.375, 0.375, 0.1326], ["As", 0.125, 0.625, 0.1326], ["As", 0.375, 0.875, 0.1326], ["As", 0.625, 0.125, 0.1326], ["As", 0.875, 0.375, 0.1326], ["As", 0.625, 0.625, 0.1326], ["As", 0.875, 0.875, 0.1326], ["Ga", 0.0074, 0.9948, 0.0869], ["Ga", 0.251, 0.2486, 0.0885], ["Ga", 0.0025, 0.4992, 0.0859], ["Ga", 0.2501, 0.7507, 0.087], ["Ga", 0.5017, 0.9998, 0.0862], ["Ga", 0.7505, 0.2517, 0.0877], ["Ga", 0.5039, 0.4972, 0.0895], ["Ga", 0.7554, 0.7474, 0.0898], ["As", 0.135, 0.3756, 0.0427], ["As", 0.3672, 0.1238, 0.0408], ["As", 0.1281, 0.8699, 0.0374], ["As", 0.3874, 0.6293, 0.0483], ["As", 0.6255, 0.3787, 0.0422], ["As", 0.887, 0.132, 0.0476], ["As", 0.6436, 0.8781, 0.0472], ["As", 0.8776, 0.635, 0.0398], ["Ga", 0.028, 0.2282, 0.001], ["Ga", 0.2357, 0.011, 0.9913], ["Ga", 0.9664, 0.7871, 0.9909], ["Ga", 0.2648, 0.5117, 0.0036], ["Ga", 0.4686, 0.2786, 0.0022], ["Ga", 0.7677, 0.0077, 0.0038], ["Ga", 0.5261, 0.7441, 0.0068], ["Ga", 0.7335, 0.5262, 0.9993], ["Al", 0.7407, 0.1591, 0.6961], ["O", 0.177, 0.865, 0.8233], ["Ga", 0.4466, 0.6167, 0.6416], ["Ga", 0.2593, 0.9122, 0.7776], ["O", 0.0929, 0.089, 0.9743], ["Al", 0.8671, 0.7343, 0.8886], ["Ga", 0.4351, 0.9349, 0.5246], ["O", 0.5843, 0.141, 0.7082], ["Ga", 0.4064, 0.357, 0.5298], ["Ga", 0.7297, 0.651, 0.6353], ["O", 0.4439, 0.8506, 0.9778], ["Ga", 0.6959, 0.3027, 0.5396], ["Ga", 0.9764, 0.9116, 0.8461], ["O", 0.7388, 0.1976, 0.4939], ["Al", 0.6156, 0.8013, 0.7779], ["O", 0.3683, 0.0449, 0.7755], ["O", 0.1211, 0.9032, 0.5851], ["O", 0.4973, 0.3784, 0.7058], ["O", 0.7689, 0.7686, 0.7752], ["O", 0.813, 0.6643, 0.6916], ["Ga", 0.0853, 0.8754, 0.7034], ["O", 0.8257, 0.216, 0.7424], ["O", 0.3843, 0.381, 0.4718], ["O", 0.1531, 0.4081, 0.8219], ["Ga", 0.1302, 0.9056, 0.5299], ["O", 0.3725, 0.6576, 0.6971], ["Al", 0.9248, 0.4427, 0.5047], ["O", 0.6456, 0.1525, 0.5657], ["Ga", 0.1919, 0.4667, 0.8727], ["Al", 0.9376, 0.4032, 0.9261], ["O", 0.1422, 0.6373, 0.7951], ["O", 0.3968, 0.1969, 0.5414], ["O", 0.3915, 0.8657, 0.4674], ["O", 0.8063, 0.9923, 0.7152], ["Ga", 0.262, 0.5359, 0.5867], ["O", 0.5858, 0.8553, 0.8286], ["O", 0.1925, 0.222, 0.4859], ["O", 0.7736, 0.0814, 0.6456], ["O", 0.3785, 0.4125, 0.9792], ["O", 0.2046, 0.799, 0.6752], ["Ga", 0.7107, 0.4064, 0.9057], ["Al", 0.2251, 0.7145, 0.8329], ["Ga", 0.1082, 0.6346, 0.9274], ["Ga", 0.0347, 0.8086, 0.6159], ["O", 0.5185, 0.741, 0.9013], ["O", 0.0305, 0.4241, 0.6054], ["Ga", 0.7166, 0.0311, 0.5164], ["O", 0.2995, 0.9939, 0.9389], ["Ga", 0.8796, 0.3836, 0.7379], ["Ga", 0.4655, 0.2312, 0.6803], ["O", 0.5695, 0.4844, 0.9108], ["Ga", 0.8598, 0.8861, 0.7528], ["Ga", 0.248, 0.14, 0.5293], ["Ga", 0.1044, 0.3349, 0.5659], ["O", 0.6277, 0.6408, 0.975], ["Ga", 0.9785, 0.033, 0.9364], ["O", 0.3519, 0.8102, 0.7491], ["O", 0.1084, 0.7842, 0.4928], ["O", 0.8454, 0.5435, 0.6193], ["O", 0.7257, 0.4572, 0.7382], ["Ga", 0.3305, 0.1794, 0.8152], ["O", 0.3617, 0.8843, 0.8743], ["O", 0.752, 0.6389, 0.8946], ["O", 0.9951, 0.797, 0.7436], ["O", 0.5726, 0.6573, 0.7625], ["O", 0.1816, 0.6238, 0.9759], ["O", 0.6735, 0.6589, 0.5762], ["Ga", 0.7845, 0.7678, 0.5515], ["Al", 0.9839, 0.5825, 0.5911], ["Ga", 0.6125, 0.1431, 0.9308], ["O", 0.3255, 0.3972, 0.8859], ["Ga", 0.4907, 0.1426, 0.5854], ["Ga", 0.9622, 0.5871, 0.6883], ["O", 0.93, 0.4258, 0.6848], ["O", 0.8566, 0.0979, 0.9099], ["O", 0.5764, 0.0007, 0.903], ["O", 0.8884, 0.3874, 0.4526], ["O", 0.4623, 0.7845, 0.6389], ["Al", 0.7783, 0.1407, 0.5953], ["O", 0.8235, 0.881, 0.8747], ["O", 0.8263, 0.923, 0.4738], ["O", 0.0341, 0.3692, 0.7575], ["O", 0.7042, 0.8205, 0.6364], ["Ga", 0.2353, 0.9915, 0.8846], ["O", 0.0426, 0.0239, 0.4996], ["O", 0.4165, 0.5825, 0.579], ["Al", 0.2637, 0.1067, 0.7337], ["O", 0.9741, 0.7281, 0.9326], ["O", 0.2567, 0.3981, 0.5561], ["Ga", 0.0779, 0.2746, 0.8021], ["O", 0.9538, 0.5658, 0.537], ["O", 0.1393, 0.628, 0.5708], ["Ga", 0.7502, 0.6197, 0.745], ["Ga", 0.6626, 0.5589, 0.5279], ["Ga", 0.4457, 0.9039, 0.926], ["O", 0.1247, 0.171, 0.5673], ["O", 0.486, 0.7939, 0.5458], ["O", 0.9844, 0.31, 0.5265], ["O", 0.4386, 0.2819, 0.7979], ["O", 0.7341, 0.3041, 0.6699], ["O", 0.9141, 0.7436, 0.585], ["Ga", 0.9882, 0.6835, 0.7885], ["O", 0.5584, 0.0101, 0.4935], ["Ga", 0.5664, 0.8504, 0.5956], ["O", 0.6743, 0.2509, 0.8939], ["Ga", 0.4339, 0.3904, 0.9244], ["Al", 0.616, 0.636, 0.9194], ["O", 0.2875, 0.5428, 0.6423], ["Ga", 0.1067, 0.6285, 0.5131], ["O", 0.7524, 0.6953, 0.5003], ["Ga", 0.4964, 0.0209, 0.7333], ["O", 0.2028, 0.6384, 0.8797], ["Ga", 0.8711, 0.3853, 0.6316], ["O", 0.6005, 0.5583, 0.6558], ["O", 0.768, 0.4391, 0.5193], ["O", 0.1599, 0.9866, 0.7358], ["Ga", 0.4045, 0.649, 0.7566], ["Ga", 0.9881, 0.1472, 0.5324], ["O", 0.8557, 0.3734, 0.8796], ["Al", 0.4634, 0.7831, 0.853], ["O", 0.9713, 0.8936, 0.6615], ["O", 0.2605, 0.1315, 0.8611], ["O", 0.0524, 0.6543, 0.6435], ["O", 0.5318, 0.5826, 0.4926], ["O", 0.9803, 0.2822, 0.9522], ["O", 0.8105, 0.2905, 0.5903], ["O", 0.4896, 0.2461, 0.9454], ["O", 0.8885, 0.9258, 0.9721], ["O", 0.0603, 0.485, 0.9095], ["O", 0.0683, 0.9647, 0.8909], ["O", 0.4596, 0.2427, 0.6262], ["Ga", 0.6861, 0.962, 0.861], ["O", 0.5587, 0.394, 0.5439], ["O", 0.3207, 0.499, 0.76], ["Ga", 0.1518, 0.4933, 0.7657], ["O", 0.3774, 0.6955, 0.8192], ["O", 0.3308, 0.234, 0.7139], ["O", 0.6618, 0.1077, 0.9819], ["O", 0.2839, 0.6494, 0.4982], ["O", 0.4732, 0.985, 0.5828], ["O", 0.9254, 0.978, 0.7954], ["O", 0.7005, 0.906, 0.5574], ["O", 0.2769, 0.9828, 0.525], ["O", 0.5922, 0.9026, 0.7402], ["O", 0.9669, 0.7418, 0.8428], ["Ga", 0.3681, 0.8349, 0.6866], ["Al", 0.2088, 0.6366, 0.6765], ["Ga", 0.4222, 0.6585, 0.5274], ["O", 0.1143, 0.5764, 0.7149], ["Ga", 0.8065, 0.9243, 0.6615], ["Ga", 0.6422, 0.4276, 0.6894], ["O", 0.946, 0.2085, 0.8255], ["O", 0.8034, 0.4575, 0.9522], ["O", 0.195, 0.1853, 0.7785], ["O", 0.7369, 0.0977, 0.8317], ["Ga", 0.3969, 0.3569, 0.7511], ["O", 0.0674, 0.5081, 0.4769], ["Ga", 0.8269, 0.2081, 0.8711], ["O", 0.902, 0.5682, 0.7641], ["O", 0.8598, 0.0737, 0.5549], ["O", 0.3718, 0.003, 0.6956], ["Ga", 0.8484, 0.1247, 0.7899]]}, "structure_after_r2scan": {"lattice_angstrom": [[11.336, 0.0, 0.0], [0.0, 11.336, 0.0], [0.0, 0.0, 32.07]], "sites_fractional": [["Ga", 0.9616, 0.9696, 0.4547], ["Ga", 0.2605, 0.2728, 0.4401], ["Ga", 0.9882, 0.4822, 0.4276], ["Ga", 0.2699, 0.7681, 0.4469], ["Ga", 0.4897, 0.9794, 0.4398], ["Ga", 0.7665, 0.2644, 0.4405], ["Ga", 0.469, 0.4935, 0.444], ["Ga", 0.7549, 0.7709, 0.4509], ["As", 0.1301, 0.3696, 0.391], ["As", 0.3769, 0.1272, 0.4002], ["As", 0.1168, 0.8761, 0.4059], ["As", 0.3677, 0.6293, 0.3977], ["As", 0.6177, 0.3797, 0.4019], ["As", 0.8787, 0.119, 0.4013], ["As", 0.6263, 0.8674, 0.3983], ["As", 0.8702, 0.64, 0.3993], ["Ga", 0.9966, 0.2418, 0.3528], ["Ga", 0.2451, 0.0002, 0.3569], ["Ga", 0.0031, 0.754, 0.355], ["Ga", 0.2515, 0.5034, 0.3516], ["Ga", 0.5008, 0.2507, 0.3547], ["Ga", 0.7508, 0.0004, 0.355], ["Ga", 0.4991, 0.7466, 0.3533], ["Ga", 0.7465, 0.5041, 0.356], ["As", 0.125, 0.125, 0.3093], ["As", 0.375, 0.375, 0.3093], ["As", 0.125, 0.625, 0.3093], ["As", 0.375, 0.875, 0.3093], ["As", 0.625, 0.125, 0.3093], ["As", 0.875, 0.375, 0.3093], ["As", 0.625, 0.625, 0.3093], ["As", 0.875, 0.875, 0.3093], ["Ga", 0.0, 0.0, 0.2651], ["Ga", 0.25, 0.25, 0.2651], ["Ga", 0.0, 0.5, 0.2651], ["Ga", 0.25, 0.75, 0.2651], ["Ga", 0.5, 0.0, 0.2651], ["Ga", 0.75, 0.25, 0.2651], ["Ga", 0.5, 0.5, 0.2651], ["Ga", 0.75, 0.75, 0.2651], ["As", 0.125, 0.375, 0.2209], ["As", 0.375, 0.125, 0.2209], ["As", 0.125, 0.875, 0.2209], ["As", 0.375, 0.625, 0.2209], ["As", 0.625, 0.375, 0.2209], ["As", 0.875, 0.125, 0.2209], ["As", 0.625, 0.875, 0.2209], ["As", 0.875, 0.625, 0.2209], ["Ga", 0.0, 0.25, 0.1767], ["Ga", 0.25, 0.0, 0.1767], ["Ga", 0.0, 0.75, 0.1767], ["Ga", 0.25, 0.5, 0.1767], ["Ga", 0.5, 0.25, 0.1767], ["Ga", 0.75, 0.0, 0.1767], ["Ga", 0.5, 0.75, 0.1767], ["Ga", 0.75, 0.5, 0.1767], ["As", 0.125, 0.125, 0.1326], ["As", 0.375, 0.375, 0.1326], ["As", 0.125, 0.625, 0.1326], ["As", 0.375, 0.875, 0.1326], ["As", 0.625, 0.125, 0.1326], ["As", 0.875, 0.375, 0.1326], ["As", 0.625, 0.625, 0.1326], ["As", 0.875, 0.875, 0.1326], ["Ga", 0.0063, 0.9937, 0.0872], ["Ga", 0.2485, 0.2487, 0.0875], ["Ga", 0.9991, 0.5011, 0.0853], ["Ga", 0.2478, 0.7513, 0.0866], ["Ga", 0.501, 0.9997, 0.0862], ["Ga", 0.7475, 0.2532, 0.0883], ["Ga", 0.5013, 0.4984, 0.0892], ["Ga", 0.7546, 0.7479, 0.0889], ["As", 0.1262, 0.374, 0.0406], ["As", 0.3647, 0.1205, 0.0402], ["As", 0.1218, 0.8676, 0.0366], ["As", 0.3821, 0.6278, 0.0471], ["As", 0.6194, 0.3756, 0.0417], ["As", 0.8793, 0.1273, 0.0487], ["As", 0.6402, 0.8766, 0.0455], ["As", 0.8737, 0.6347, 0.0376], ["Ga", 0.0198, 0.2186, 0.0022], ["Ga", 0.2324, 0.0061, 0.9914], ["Ga", 0.9579, 0.7926, 0.9878], ["Ga", 0.2561, 0.5117, 0.0026], ["Ga", 0.459, 0.2796, 0.0021], ["Ga", 0.7634, 0.0063, 0.002], ["Ga", 0.5244, 0.7378, 0.0055], ["Ga", 0.7284, 0.519, 0.9986], ["Al", 0.6919, 0.1721, 0.6915], ["O", 0.1624, 0.8505, 0.8257], ["Ga", 0.4135, 0.6192, 0.6396], ["Ga", 0.2311, 0.9025, 0.779], ["O", 0.0964, 0.0908, 0.9758], ["Al", 0.8402, 0.7217, 0.8885], ["Ga", 0.4159, 0.9374, 0.5234], ["O", 0.5418, 0.1395, 0.7066], ["Ga", 0.37, 0.353, 0.525], ["Ga", 0.7014, 0.6456, 0.6349], ["O", 0.4432, 0.8443, 0.9764], ["Ga", 0.6496, 0.2918, 0.5292], ["Ga", 0.9229, 0.9329, 0.857], ["O", 0.7139, 0.1892, 0.49], ["Al", 0.5769, 0.7939, 0.7729], ["O", 0.3364, 0.0384, 0.7751], ["O", 0.0898, 0.9087, 0.5886], ["O", 0.4583, 0.3759, 0.7053], ["O", 0.7292, 0.7589, 0.7747], ["O", 0.7828, 0.6549, 0.692], ["Ga", 0.0512, 0.8654, 0.7062], ["O", 0.7836, 0.2123, 0.7359], ["O", 0.3647, 0.3819, 0.4674], ["O", 0.1146, 0.3926, 0.8233], ["Ga", 0.1024, 0.9029, 0.5332], ["O", 0.3392, 0.6522, 0.6957], ["Al", 0.897, 0.44, 0.5058], ["O", 0.6223, 0.1841, 0.5727], ["Ga", 0.1658, 0.4457, 0.8736], ["Al", 0.9202, 0.3689, 0.9272], ["O", 0.1079, 0.6245, 0.7957], ["O", 0.3712, 0.1936, 0.539], ["O", 0.3837, 0.8751, 0.465], ["O", 0.7796, 0.9788, 0.7236], ["Ga", 0.2312, 0.5412, 0.5833], ["O", 0.5454, 0.8439, 0.8242], ["O", 0.1812, 0.2224, 0.4844], ["O", 0.7323, 0.0723, 0.6485], ["O", 0.3694, 0.4104, 0.9782], ["O", 0.1711, 0.7955, 0.6762], ["Ga", 0.6982, 0.3926, 0.9053], ["Al", 0.1957, 0.6977, 0.8333], ["Ga", 0.0805, 0.6144, 0.9286], ["Ga", 0.0007, 0.813, 0.618], ["O", 0.5052, 0.7196, 0.8978], ["O", 0.0176, 0.4343, 0.6034], ["Ga", 0.7073, 0.0106, 0.5134], ["O", 0.2845, 0.982, 0.9378], ["Ga", 0.8454, 0.3763, 0.7373], ["Ga", 0.4215, 0.2307, 0.6791], ["O", 0.5545, 0.4661, 0.9106], ["Ga", 0.8372, 0.8695, 0.7594], ["Ga", 0.2197, 0.1325, 0.5279], ["Ga", 0.0829, 0.3363, 0.5642], ["O", 0.6206, 0.6299, 0.9734], ["Ga", 0.9762, 0.054, 0.9354], ["O", 0.3208, 0.8014, 0.7492], ["O", 0.0379, 0.7954, 0.4978], ["O", 0.8232, 0.5392, 0.62], ["O", 0.6921, 0.45, 0.7351], ["Ga", 0.2953, 0.1705, 0.8158], ["O", 0.3381, 0.8573, 0.8763], ["O", 0.7374, 0.6109, 0.8936], ["O", 0.9666, 0.7807, 0.7462], ["O", 0.5372, 0.648, 0.7593], ["O", 0.1707, 0.6197, 0.9737], ["O", 0.6493, 0.6496, 0.5758], ["Ga", 0.7604, 0.7565, 0.5506], ["Al", 0.9586, 0.5872, 0.5897], ["Ga", 0.5876, 0.1317, 0.9283], ["O", 0.3044, 0.3818, 0.8847], ["Ga", 0.464, 0.15, 0.5848], ["Ga", 0.931, 0.5813, 0.6855], ["O", 0.9004, 0.4186, 0.6847], ["O", 0.8822, 0.0771, 0.8872], ["O", 0.5457, 0.9932, 0.9], ["O", 0.8665, 0.391, 0.453], ["O", 0.4295, 0.7863, 0.638], ["Al", 0.753, 0.1389, 0.5982], ["O", 0.7752, 0.8653, 0.878], ["O", 0.8086, 0.9188, 0.4749], ["O", 0.0031, 0.3637, 0.7551], ["O", 0.6745, 0.8156, 0.6379], ["Ga", 0.2114, 0.9646, 0.8833], ["O", 0.0227, 0.0323, 0.5041], ["O", 0.3862, 0.5866, 0.5764], ["Al", 0.2284, 0.0973, 0.7342], ["O", 0.9488, 0.7132, 0.9327], ["O", 0.2304, 0.4034, 0.5525], ["Ga", 0.0384, 0.2663, 0.7995], ["O", 0.9173, 0.5669, 0.5368], ["O", 0.1101, 0.6358, 0.5678], ["Ga", 0.7191, 0.6098, 0.7457], ["Ga", 0.6334, 0.551, 0.5278], ["Ga", 0.4239, 0.8933, 0.925], ["O", 0.1035, 0.1734, 0.5679], ["O", 0.4599, 0.7958, 0.5459], ["O", 0.9622, 0.3083, 0.5257], ["O", 0.4014, 0.2743, 0.7978], ["O", 0.6811, 0.3049, 0.6634], ["O", 0.8861, 0.7417, 0.5863], ["Ga", 0.9538, 0.6717, 0.7931], ["O", 0.5462, 0.0115, 0.4943], ["Ga", 0.5411, 0.8509, 0.5953], ["O", 0.658, 0.2354, 0.891], ["Ga", 0.4145, 0.3788, 0.9231], ["Al", 0.6004, 0.6177, 0.9181], ["O", 0.2551, 0.5467, 0.6389], ["Ga", 0.0682, 0.6413, 0.5111], ["O", 0.7272, 0.6873, 0.4991], ["Ga", 0.4602, 0.0173, 0.7322], ["O", 0.1675, 0.6159, 0.8788], ["Ga", 0.8671, 0.3832, 0.6298], ["O", 0.566, 0.5591, 0.6541], ["O", 0.74, 0.4271, 0.5223], ["O", 0.1266, 0.9758, 0.7383], ["Ga", 0.3698, 0.639, 0.7555], ["Ga", 0.9569, 0.1483, 0.5389], ["O", 0.8423, 0.3531, 0.8794], ["Al", 0.4363, 0.7593, 0.852], ["O", 0.9351, 0.8888, 0.665], ["O", 0.2352, 0.1079, 0.8609], ["O", 0.0235, 0.6542, 0.6427], ["O", 0.506, 0.5861, 0.4916], ["O", 0.9489, 0.2322, 0.9496], ["O", 0.8473, 0.2562, 0.5994], ["O", 0.4724, 0.2363, 0.9453], ["O", 0.8878, 0.9368, 0.9691], ["O", 0.046, 0.4538, 0.9164], ["O", 0.0516, 0.9425, 0.8962], ["O", 0.4059, 0.2384, 0.6254], ["Ga", 0.6445, 0.946, 0.8562], ["O", 0.5233, 0.3921, 0.5371], ["O", 0.2831, 0.4903, 0.7584], ["Ga", 0.1161, 0.4867, 0.7638], ["O", 0.3466, 0.6739, 0.8185], ["O", 0.2915, 0.2279, 0.7146], ["O", 0.6738, 0.1074, 0.9735], ["O", 0.2531, 0.6781, 0.4961], ["O", 0.4601, 0.9913, 0.5812], ["O", 0.8951, 0.9704, 0.7998], ["O", 0.6771, 0.8948, 0.5565], ["O", 0.2528, 0.9747, 0.5261], ["O", 0.5515, 0.8932, 0.7341], ["O", 0.9331, 0.7438, 0.8439], ["Ga", 0.3352, 0.8303, 0.6869], ["Al", 0.1753, 0.6337, 0.6749], ["Ga", 0.3937, 0.6639, 0.5252], ["O", 0.0813, 0.5702, 0.7132], ["Ga", 0.7689, 0.9192, 0.6682], ["Ga", 0.6021, 0.4276, 0.6871], ["O", 0.8899, 0.2131, 0.8125], ["O", 0.7923, 0.4313, 0.9534], ["O", 0.1589, 0.1755, 0.7793], ["O", 0.6964, 0.0783, 0.8251], ["Ga", 0.3604, 0.349, 0.7511], ["O", 0.0464, 0.5083, 0.4798], ["Ga", 0.798, 0.1952, 0.8624], ["O", 0.8634, 0.5573, 0.7692], ["O", 0.8229, 0.0686, 0.5545], ["O", 0.3328, 0.9981, 0.6958], ["Ga", 0.8044, 0.1042, 0.7804]]}, "definitions": "The barrier for holes is the channel's valence edge less the insulator's, and that for electrons is the insulator's conduction edge less the channel's. By our own rule, the glass's valence edge passes over one filled level for every 20 anions, which in oxides usually puts it 0.2 to 0.7 eV under the highest, and with nitrogen can put it further. Its conduction edge passes over up to as many empty levels that are spread over fewer than ten atoms.", "run_times": ["r²SCAN and HSE06 on the channel's crystal in our DFT code (8 atoms): 46 s on 16 vCPUs (Intel Xeon).", "melt, quench and vibrations of the glass with PET-MAD, 6 runs (125 atoms): 2,249 to 2,821 s each on 4 vCPUs (AMD EPYC).", "r²SCAN relaxation of the glass in our DFT code, 6 runs (125 atoms): 115 to 425 s each on 16 vCPUs (AMD EPYC, Intel Xeon).", "levels of the glass in our DFT code, once with HSE06 and twice with dielectric-dependent PBE0, 6 runs (125 atoms): 427 to 849 s each on 16 vCPUs (AMD EPYC, Intel Xeon).", "melt and quench of the insulator on the channel with PET-MAD, 10 runs (250 atoms): 1,284 to 1,690 s each on 16 vCPUs (AMD EPYC).", "r²SCAN relaxation of the stack in our DFT code, 10 runs (250 atoms): 217 to 850 s each on 16 vCPUs (AMD EPYC, Intel Xeon)."]}